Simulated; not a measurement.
{"series": "added HCl, on diamond(111), with one H on each top C atom", "what_changes": "the coverage", "about": "These values are gathered from the members' own records, and the series may have further members that aren't given here. A pair of members is compared in the methods that have both. The methods disagree on it if two put it in opposite orders, each by more than any stated margin, and it's otherwise too close to tell if one is within that margin. Signs are counted likewise. A percentage is null where the mean size is within the margin. Agreement between methods doesn't show that they're right.", "quantities": [{"quantity": "the mean energy of HCl(g) → HCl(surface, split or whole), in eV"}, {"quantity": "the rise of the vacuum level over the slab's inside, in eV", "methods_and_checks": ["r²SCAN+rVV10, on the lowest structures that a search on learned potentials and DFT's relaxations found. A mean or a change counts from the starting surface. RPBE, rev-vdW-DF2 and HSE06 are single points on the r²SCAN+rVV10 structures and lattice, and of those only rev-vdW-DF2 has dispersion. The cell keeps the untreated lattice, so a modified layer can be strained. Energies have no zero-point, thermal or spin–orbit terms, and none is a barrier. Against measurements, r²SCAN+rVV10 overbound atoms on metals by a mean 12% of their bonds (28% for halogens), where RPBE erred by 5%, and its shifts of levels were off by 38%. Both missed our marks. No binding energy was checked on a semiconductor. A rebuilt layer's shift of levels depends on the structure that its search ended in, which all the methods share. In 76 such layers a second search moved it by a mean 22% (0.24 eV) in r²SCAN+rVV10, and by up to 2 eV, with a change of sign. It moved 78 plain overlayers' shifts by a mean 4%, and seven of those by 0.05 to 0.5 eV."], "members": [{"member": "1.1 per nm², or 1/16 for each (1×1) cell of the unreconstructed face", "note": "Its own record lists a doubt.", "RPBE": 0.36, "rev-vdW-DF2": 0.33, "HSE06": 0.38}, {"member": "2.3 per nm², or 1/8 for each (1×1) cell of the unreconstructed face", "RPBE": 0.98, "rev-vdW-DF2": 0.93, "HSE06": 1.0}, {"member": "3.4 per nm², or 3/16 for each (1×1) cell of the unreconstructed face", "RPBE": 1.04, "HSE06": 1.07}, {"member": "4.6 per nm², or 1/4 for each (1×1) cell of the unreconstructed face", "RPBE": 1.27, "rev-vdW-DF2": 1.21, "HSE06": 1.31}, {"member": "6.8 per nm², or 3/8 for each (1×1) cell of the unreconstructed face", "note": "Its own record lists a doubt.", "rev-vdW-DF2": 1.3, "HSE06": 1.45}]}, {"quantity": "the energy to take off CCl₂(g), in eV", "methods_and_checks": ["r²SCAN+rVV10. Each value is one local removal from the lowest structure that a search found, with ligands from within 5 Å. What stays behind was only relaxed, so a value is an upper bound, and can jump by several eV between members with the atom that was within reach and how well its hole heals. All the methods share those structures, so their agreement doesn't make such a jump a trend in etching. None has been checked against a measurement. RPBE, rev-vdW-DF2 and HSE06 are single points on the r²SCAN+rVV10 structures and lattice, and of those only rev-vdW-DF2 has dispersion. The cell keeps the untreated lattice, so a modified layer can be strained. Energies have no zero-point, thermal or spin–orbit terms, and none is a barrier."], "members": [{"member": "2.3 per nm², or 1/8 for each (1×1) cell of the unreconstructed face", "note": "Bonds cut: 3 C–C and 1 Cl–H. It had 1 of its 2 ligands, and took 1 from other atoms.", "RPBE": 5.54, "rev-vdW-DF2": 6.45, "HSE06": 6.24}, {"member": "6.8 per nm², or 3/8 for each (1×1) cell of the unreconstructed face", "note": "Bonds cut: 3 C–C, 1 C–Cl and 2 Cl–H. It had 1 of its 2 ligands, but by the net change it left 1 of those behind, and took 2 from other atoms. Its own record lists a doubt.", "RPBE": 6.65, "rev-vdW-DF2": 8.61, "HSE06": 8.3}]}]}